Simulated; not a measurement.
{"film": "amorphous In–Ga–Zn oxide (In:Ga:Zn = 10:1:1)", "defect": "one added H", "method": "Plane-wave PAW DFT in VASP 6.6.1, with the potentials In_d, Ga_d_GW, Zn, O and H, at 450 eV, in a periodic amorphous cell of about 72 metal atoms, made self-consistent at the one k-point (¼, ¼, ¼). Each run begins with a rough one in PBEsol, which in a charged cell gives a BRMIX warning, as it starts from neutral atoms. Every run is a single point at a structure that r²SCAN relaxed in our DFT code, in a cell that a learned potential had quenched. A defect's structure is a minimum from a search about one site. It needn't be the lowest there, nor its charge the stable one. The cell has one defect for about 100 O, and a uniform background cancels any charge. Its O are matched to the perfect film's by the least movement, which also names any vacant site, and a distance from the defect is from the nearest of that site and its H. r²SCAN and LAK are meta-GGAs, and HSE06 is a screened hybrid. A quadrupole coupling, as NMR sees it, is C_Q = eQV_zz/h, where V_zz is the largest principal value in size of the electric field gradient at the nucleus, with the atoms at rest and no spin. η is that tensor's asymmetry, from 0 to 1, and near 1 the sign of C_Q means little. Q is 2.85783 for ²H, −25.58 for ¹⁷O, 772 for ¹¹⁵In, 107 for ⁷¹Ga and 122 for ⁶⁷Zn, in mb (Pyykkö, Mol. Phys. 116, 1328, 2018), the last good to 8%. The cores are frozen, so their polarisation is left out. The atoms described are any H, any hydroxyl's O, the nearest metal to any H on metal and, where electrons are trapped, the nearby metal or pair of metals whose spheres gain most s electrons in r²SCAN. Beside an H, those must also match the metals that hold the electrons in our DFT code. If that leaves no O or no metal, the most changed one is added, which is that within 4 Å whose 1s level the defect moves most, up or down. In, Ga and Zn count as bonded to O within 2.65, 2.35 and 2.5 Å, and to H within 2.45, 2.2 and 2.25, and H to O within 1.3.", "film's_making": "The film is modelled by 7 cubic, periodic and stoichiometric cells of 177 atoms, with no surface and no hydrogen of their own. A learned potential cooled each from a melt, at 30 K/ps from 1,900 to 700 K, at no pressure. Most compositions were cooled more slowly, but those like this one then tend to crystallise. 1 more of this film's cells was dropped for beginning to crystallise. r²SCAN relaxed the cells to zero pressure, though a cube keeps a shear stress of about 1 GPa, and aged them: it put a vacancy (neutral, and +2) or a proton at each O, or a hydride beside each metal atom, relaxed, undid that and relaxed again, and kept any form that was over 0.04 eV lower with no O–O or metal–metal bond. A wider search can still find lower ones. A sputtered or ALD film isn't made so, and its structure may differ.", "known_errors": "Against PySCF's r²SCAN with all electrons in 11 small molecules, the gradients at In, Ga and Zn were on average 10 to 12% too small with the usual potentials, and 2 to 4% with semicore ones, which free the next s and p shells. With either they were about 4% too small at O, and 3% too large at H. In four cells of amorphous InGaZnO₄, semicore potentials raised In's by 10%, Ga's by 9% and Zn's by 4%. No value here is corrected for that. In five defects' cells with the usual potentials, a cutoff of 600 eV or four k-points moved an element's in r²SCAN by under 1% on average. No larger cell was tried, and no second code has repeated a film.", "lab_check": "Against seven measured couplings of Zn, Ga and O in crystalline oxides and hydroxides, r²SCAN's median miss was 20%, which misses our bar of 15%, LAK's 20% and HSE06's 18%. r²SCAN's were 20 to 26% too small at three Ga, 43% at the one Zn, and up to 17% too large at three O. With semicore potentials, which we tried afterwards, its median miss was 18%. We found none at In or H, or in a film.", "series": "Quadrupole couplings: added H atoms in amorphous In–Ga–Zn oxide (In:Ga:Zn = 10:1:1)", "cell": {"name": "cell 3, site 87", "atoms_with_no_defect": "In60 Ga6 Zn6 O105", "side_Å": 13.24, "film's_density_g/cm³": 6.57}, "charge": "−1", "hydrogen_is": "a hydroxyl", "atoms_within_4_Å_of_the_defect_or_described_below,_by_their_numbers_in_this_cell,_xyz_in_Å": "H 177: 0.00 0.00 0.00; O 148: 0.93 -0.36 0.04; O 152: -1.68 0.19 -0.10; In 7: -1.69 -1.82 -0.75; In 46: 2.16 0.92 -1.12; In 55: 1.07 -1.88 1.51; In 47: -1.64 1.57 1.45; O 115: 0.19 2.53 1.26; O 173: -0.43 -2.93 0.42; O 105: -1.80 -0.74 -2.63; O 87: 1.20 0.55 -3.04; In 36: -2.63 1.06 -1.87; O 139: -1.30 2.70 -1.76; O 126: 1.51 -0.50 3.10; O 156: 2.95 1.75 0.71; O 161: 1.41 2.85 -1.59; O 165: -1.80 0.11 3.10; Zn 69: 2.87 0.68 2.29; O 151: 3.41 -0.98 -1.47; In 38: -0.08 3.83 -0.39; O 86: 1.19 -3.06 -2.23", "about_this_form": ["In r²SCAN this form's highest filled level lies over the conduction edge or within 0.3 eV of it, so in a larger cell the band may take its electrons.", "Its H is bonded as at charge +1, and metals nearby trap the two further electrons. Except in Ga-rich films with no In, such forms nearly always lie over their site's form at +1 in HSE06, even with the Fermi level at the conduction edge."], "nuclei": [{"nucleus": "²H of atom 177", "is": "a hydroxyl's H", "neighbours_(and_how_many_O_each_metal_has)": "nearest O at 0.992 and 1.69 Å; its O has In at 2.12 Å (6 O), In at 2.12 Å (5 O)", "C_Q_MHz": {"r²SCAN": 0.21, "LAK": 0.208, "HSE06": 0.21}, "η": {"r²SCAN": 0.1, "LAK": 0.1, "HSE06": 0.1}}, {"nucleus": "¹⁷O of atom 148", "is": "a hydroxyl's O", "neighbours_(and_how_many_O_each_metal_has)": "In at 2.12 Å (6 O), In at 2.12 Å (5 O); H at 0.992 Å", "from_the_defect_Å": 0.99, "in_the_perfect_film": "In at 2.09 Å (4 O), In at 2.11 Å (5 O), In at 2.14 Å (6 O)", "moved_from_there_Å": 0.26, "in_the_perfect_film_in_r²SCAN": {"C_Q_MHz": 4.84, "η": 0.42}, "C_Q_MHz": {"r²SCAN": 6.84, "LAK": 6.6, "HSE06": 7.04}, "η": {"r²SCAN": 0.48, "LAK": 0.6, "HSE06": 0.44}}, {"nucleus": "¹¹⁵In of atom 47", "is": "a metal with a share of the trapped electrons", "neighbours": "O at 2.07, 2.08 and 2.20 Å; nearest metal Zn at 3.06 Å", "from_the_defect_Å": 2.7, "in_the_perfect_film": "O at 2.01, 2.03, 2.09 and 2.15 Å; nearest metal In at 3.28 Å", "moved_from_there_Å": 1.23, "s_electrons_gained_in_r²SCAN": 0.15, "in_the_perfect_film_in_r²SCAN": {"C_Q_MHz": 294, "η": 0.98}, "C_Q_MHz": {"r²SCAN": 245, "LAK": 234, "HSE06": 254}, "η": {"r²SCAN": 0.48, "LAK": 0.44, "HSE06": 0.42}}], "other_atoms_within_4_Å": {"columns": "the atom (and its neighbours), its distance from the defect in Å, C_Q in MHz in the perfect film in r²SCAN, the same here in r²SCAN, LAK and HSE06, and η here in r²SCAN", "rows": ["O 152 (In3) 1.69 3.44 4.08 3.74 4.36 0.94", "In 7 (5 O) 2.59 238 217 216 231 0.37", "In 46 (6 O) 2.60 83 113 112 120 0.49", "In 55 (5 O) 2.63 88 150 148 158 0.72", "O 115 (In3) 2.83 5.40 5.78 5.38 6.10 0.64", "O 173 (In4, was In3) 2.99 -3.31 -3.16 -2.88 -3.32 0.57", "O 105 (In4) 3.27 2.70 2.47 2.28 2.63 0.90", "O 87 (In4) 3.31 2.22 2.43 2.26 2.58 0.54", "In 36 (5 O, was 6 O) 3.40 -120 -142 -140 -151 0.42", "O 139 (In4) 3.48 2.23 2.24 2.12 2.31 0.72", "O 126 (In3Zn) 3.48 -1.38 1.85 1.70 1.92 0.44", "O 156 (In3Zn) 3.50 1.79 1.88 1.77 2.01 0.49", "O 161 (In3Zn) 3.55 -1.22 -1.15 -1.03 -1.26 0.77", "O 165 (In4) 3.58 -2.77 3.66 3.42 3.76 0.36", "Zn 69 (4 O) 3.73 -18.8 20.4 20.7 -21.1 0.98", "O 151 (In3Ga) 3.84 -2.19 2.39 2.26 2.46 0.87", "In 38 (6 O) 3.85 142 142 140 150 0.62", "O 86 (In2Ga) 3.97 4.52 4.59 4.24 4.83 0.48"]}, "run_times": ["r²SCAN ground state, with core levels and field gradients, in VASP, 2 runs (177 to 178 atoms): 698 to 880 s each on 16 vCPUs (AMD EPYC).", "LAK ground state, with core levels and field gradients, in VASP (178 atoms): 1,239 s on 16 vCPUs (AMD EPYC).", "HSE06 ground state, with core levels and field gradients, in VASP (178 atoms): 2,960 s on 16 vCPUs (Intel Xeon)."]}